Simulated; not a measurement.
{"formula": "NaVSi2O6", "space_group": "C2/c", "property": "relaxed structure and ground state", "method": {"name": "revPBE", "program": "dft", "in_general": "The crystal is relaxed with density functional theory in a plane-wave PAW code, using revPBE, a GGA functional, with spin. DFT starts from a learned potential's guess (PET-MAD or PET-OMat) where that lies near the starting structure, and from the starting structure too where the guess goes far. A few collinear magnetic orders are tried wherever a moment survives, and the relaxation keeps the starting symmetry unless such an order lowers it. All this is at 0 K, for perfectly ordered crystals, without zero-point energy, spin–orbit coupling, a Hubbard U or long-range dispersion forces."}, "values": {"volume_Å3_per_atom": 11.3, "density_g_per_cm3": 3.32, "formation_energy_eV_per_atom": -2.367, "band_gap_eV": 0.3, "least_direct_gap_eV": 0.32, "magnetic_order": "antiferromagnetic", "net_spin_moment_μB_per_formula_unit": 0.0, "largest_atomic_spin_moment_μB": 1.49}, "structure": {"cell": {"a": 9.861, "b": 8.872, "c": 5.394, "beta": 106.72}, "sites": [["Na", "4e", 0, 0.2001, 0.25], ["V", "4e", 0, 0.5947, 0.25], ["Si", "8f", 0.2092, 0.0903, 0.762], ["O", "8f", 0.1163, 0.4202, 0.1465], ["O", "8f", 0.1363, 0.255, 0.698], ["O", "8f", 0.1496, 0.0067, 0.986]], "relaxed_in": "revPBE", "starting_structure": "a measured one from the Crystallography Open Database", "before_relaxation": {"space_group": "C2/c", "cell": {"a": 9.634, "b": 8.741, "c": 5.296, "beta": 106.9}, "sites": [["Na", "4e", 0, 0.1986, 0.25], ["V", "4e", 0, 0.5949, 0.25], ["Si", "8f", 0.2082, 0.0906, 0.7608], ["O", "8f", 0.1153, 0.4205, 0.144], ["O", "8f", 0.139, 0.2569, 0.6946], ["O", "8f", 0.1476, 0.0092, 0.9868]]}}, "measured": ["Measured at 296 K: a = 9.634 Å, b = 8.741 Å, c = 5.296 Å and β = 106.90° (Ohashi et al., Acta Crystallographica C, 1994; COD 2010143). The relaxed volume is 5.9% larger. In the measured cell, the relaxed fractional coordinates put every atom within 0.04 Å of its measured place."], "notes_on_the_results": {"notes": ["Relaxed NaVSi₂O₆: space group C2/c, 20 atoms in the primitive cell, 11.30 Å³ per atom, 3.32 g/cm³", "Neighbours: Na has 8 O (6 at 2.41 to 2.47 and 2 at 2.89 Å). V has 6 O (2 at 1.97, 2 at 2.10 and 2 at 2.12 Å) [VO₆ octahedron, angles 82 to 95°]. Si has 4 O at 1.62 to 1.67 Å [SiO₄ tetrahedron, angles 105 to 118°]. O1 has 1 Si at 1.65 Å, 2 V at 2.10 and 2.12 Å and 1 Na at 2.41 Å. O2 has 1 Si at 1.62 Å, 1 V at 1.97 Å (Si–O–V 149°) and 1 Na at 2.45 Å. O3 has 2 Si at 1.66 and 1.67 Å (140° apart) and 2 Na at 2.47 and 2.89 Å. The shortest Na–Si distance is 3.09 Å, Si–Si 3.14 Å, V–V 3.18 Å, Na–V 3.25 Å and V–Si 3.29 Å.", "Formation energy: −2.367 eV per atom, from bcc Na (space group Im-3m), bcc V (space group Im-3m), Si (space group Fd-3m) and O₂ molecules.", "Magnetism: antiferromagnetic, with no net moment. Spins are opposed in all of the V–V pairs at 3.18 Å. The spins form alternating (1 1 −2) layers, 2.6 Å apart. The moments within atomic spheres, whose radii are about 0.4 of each atom's shortest bond and so grow with it, are V ±1.49 μB.", "This is the lowest state found from 11 collinear starts. On the structure relaxed from parallel spins, rougher runs with fewer k-points give the states these energies in meV per V, by the share of V–V pairs that are opposed: parallel, 0; none at 3.21 Å and half at 5.58 Å, +2.0; half at 3.21 Å and none at 5.58 Å, +2.3; half at 3.21 Å and half at 5.58 Å, +2.4; this order (all at 3.21 Å and half at 5.58 Å), +4.0. With each relaxed and with the full k-points, this state lies 2.3 meV per V below parallel spins. The list leaves out further states, from +3.0 up.", "Band gap (revPBE): 0.30 eV, indirect. The least direct gap is 0.32 eV. That is in the zone of the magnetic cell, which is twice as large as the crystal's primitive cell and folds its bands."]}, "run_times": {"this_calculation": ["revPBE single point, 7 runs (20 atoms): from 5 s (48 k-points, light settings) to 12 s (48 k-points, spin-polarised, light settings) on 4 vCPUs (AMD EPYC), summing to 64 s.", "revPBE single point, 13 runs (spin-polarised): from 5 s (40 atoms, 24 k-points, light settings) to 24 s (20 atoms, 224 k-points) on 16 vCPUs, summing to 2.7 min.", "revPBE relaxation, 3 runs (spin-polarised, 6 steps): from 12 s (20 atoms, 90 k-points) to 30 s (40 atoms, 54 k-points) on 16 vCPUs, summing to 57 s.", "revPBE single point with band energies, 2 runs (40 atoms, 112 k-points, spin-polarised): 30 s (bands at 44 k-points) and 1.7 min (bands at 173 k-points) on 16 vCPUs.", "Together these used 98 vCPU-minutes."]}}